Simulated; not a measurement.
{"material": "NbGa₃ on 3C-SiC(001)", "family": "contacts to silicon carbide", "design": {"semiconductor": "3C-SiC", "face": "(001)", "contact": "NbGa3"}, "name": "NbGa₃ on 3C-SiC(001)", "semiconductor": "3C-SiC", "semiconductor_face": "(001)", "contact": "NbGa3", "contact_structure": "relaxed from COD 8107412", "contact_space_group": "I4/mmm", "spin": "none, so any magnetic order is left out", "terminating_element": null, "segregated_element": null, "method": "Periodic cells of alternating semiconductor and contact, each with two interfaces and its own orientation of the contact, which takes the strain. The learned potential PET-MAD chose each cell's endings and arrangement. Our DFT code then relaxed all but the semiconductor's middle in r²SCAN (PAW, 480 eV). A barrier joins r²SCAN's Fermi level to the bulk's HSE06 band edges through the electrostatic potential in that middle, with spin–orbit coupling in the valence edge. It and the interface energy are means of the cell's two interfaces. The interface energy is against the bulk semiconductor and the strained contact, whose strain energy is the learned potential's, at the chemical potentials given, which are in the middle of any range that is left free, and against the pure element for any added atoms. That with no reservoir has each cell at the potentials that favour it least, of those that the two crystals allow. A relaxation has settled once its forces are under 0.12 eV/Å and the next step promises under 0.03 eV, or once they are under 0.35 eV/Å and two steps have gained under 0.03 eV.", "check_against_measurements": {"summary": "This method failed its comparison with measurements on such contacts. Against 8 published barriers of cleanly laid or reacted contacts on bare 6H-SiC, it was 0.39 eV off (root mean square), and 0.18 eV too high on average. Seven more, on oxygen-covered 3C-SiC, were 0.71 eV too low. Over all 15, the difference between two contacts was 0.51 eV off, which is worse than the 0.41 eV of predicting none, and had the right sign in only 12 of 23 pairs that differ by 0.2 eV or more. Most compounds, and interface energies, are unchecked. The calculated gaps are 0.11 to 0.14 eV under the measured ones in Hara's thesis (Kyoto University). So these values are this method's, and aren't known to be a real contact's.", "properties": {}}, "notes": ["with one cell, the barrier is that of the arrangement found, and another search could give a different one", "every interface is clean and at 0 K; the search lets the outer 3 to 4 Å of each crystal mix, which for a reactive metal can take up most or all of the contact, as that may be only 11 Å thick", "the search is short and can miss the lowest arrangement, and the barriers have no image lowering or band bending", "the k-mesh is shifted to leave out the zone's centre, so states at a band's very edge aren't sampled; a negative barrier means that the Fermi level lies in the band, and its size is rough", "VASP supplied the band edges' small steps from the k-mesh to the true extrema, and the spin–orbit shift"], "electron_barrier_eV": 0.43, "hole_barrier_eV": 1.79, "hse06_band_gap_eV": 2.22, "interface_energy_J_per_m2": 2.16, "interface_energy_with_no_reservoir_J_per_m2": 2.66, "values_are": "means over the cells", "cells_without_a_result": 0, "barrier_standard_error_eV": 0.27, "barrier_standard_error_is": "from the 0.27 eV by which such a contact's cells usually scatter", "chemical_potentials_against_the_elements_eV": {"Si": -0.36, "C": -0.36, "Nb": -0.69, "Ga": -0.23}, "cells": [{"contact_face": "(001)", "contact_strains_percent": [2.7, 2.7], "area_angstrom2": 75.8, "formula": "C72Ga53Nb15Si80", "electron_barrier_eV": 0.43, "hole_barrier_eV": 1.79, "interface_energy_J_per_m2": 2.16, "rough_electron_barriers_at_the_semiconductors_upper_and_lower_faces_from_the_field_in_its_middle_eV": [0.25, 0.6], "k_mesh": [4, 4, 1], "largest_force_eV_per_angstrom": 0.171, "relaxation_settled": true, "thickest_mixed_layer_angstrom": 0.0, "contact_atoms": 68, "contact_atoms_over_3.6_angstrom_from_the_semiconductors": 50, "structure_from_the_learned_potential": {"lattice_angstrom": [[6.157, 6.157, 0.0], [-6.157, 6.157, 0.0], [-2.462, 3.375, 36.736]], "species": ["Nb", "Nb", "Nb", "Nb", "Nb", "Ga", "Ga", "Ga", "Ga", "Ga", "Ga", "Ga", "Ga", "Ga", "Ga", "Ga", "Ga", "Ga", "Si", "Si", "Si", "Si", "Si", "Si", "Si", "Si", "C", "C", "C", "C", "C", "C", "C", "C", "Si", "Si", "Si", "Si", "Si", "Si", "Si", "Si", "C", "C", "C", "C", "C", "C", "C", "C", "Si", "Si", "Si", "Si", "Si", "Si", "Si", "Si", "C", "C", "C", "C", "C", "C", "C", "C", "Si", "Si", "Si", "Si", "Si", "Si", "Si", "Si", "C", "C", "C", "C", "C", "C", "C", "C", "Si", "Si", "Si", "Si", "Si", "Si", "Si", "Si", "C", "C", "C", "C", "C", "C", "C", "C", "Si", "Si", "Si", "Si", "Si", "Si", "Si", "Si", "C", "C", "C", "C", "C", "C", "C", "C", "Si", "Si", "Si", "Si", "Si", "Si", "Si", "Si", "C", "C", "C", "C", "C", "C", "C", "C", "Si", "Si", "Si", "Si", "Si", "Si", "Si", "Si", "C", "C", "C", "C", "C", "C", "C", "C", "Si", "Si", "Si", "Si", "Si", "Si", "Si", "Si", "C", "C", "C", "C", "C", "C", "C", "C", "Si", "Si", "Si", "Si", "Si", "Si", "Si", "Si", "Ga", "Ga", "Ga", "Ga", "Ga", "Ga", "Ga", "Ga", "Ga", "Ga", "Nb", "Nb", "Nb", "Nb", "Nb", "Ga", "Ga", "Ga", "Ga", "Ga", "Ga", "Ga", "Ga", "Ga", "Ga", "Ga", "Ga", "Ga", "Ga", "Ga", "Nb", "Nb", "Nb", "Nb", "Nb", "Ga", "Ga", "Ga", "Ga", "Ga", "Ga", "Ga", "Ga", "Ga", "Ga", "Ga", "Ga", "Ga", "Ga", "Ga"], "cartesian_positions_angstrom": [[-3.68, 4.206, -14.681], [-2.476, 8.145, -14.679], [5.039, 5.579, -14.665], [1.123, 6.767, -14.666], [-0.002, 3.095, -14.628], [-4.799, 6.737, -14.479], [2.486, 4.45, -14.472], [-1.358, 5.611, -14.477], [3.677, 7.899, -14.474], [0.002, 9.252, -14.415], [-1.832, 3.805, -12.635], [1.838, 2.375, -12.634], [1.817, 8.416, -12.609], [-1.812, 10.087, -12.608], [0.674, 4.97, -12.508], [-0.677, 1.211, -12.505], [0.855, 11.098, -12.518], [-0.844, 7.412, -12.514], [4.341, 7.683, -10.327], [1.812, 4.641, -10.328], [-1.928, 4.577, -10.317], [-4.234, 7.746, -10.319], [-4.339, 4.666, -10.293], [-1.822, 7.658, -10.293], [1.94, 7.771, -10.285], [4.213, 4.554, -10.284], [4.61, 6.125, -9.296], [1.546, 6.197, -9.296], [1.548, 3.1, -9.256], [-4.604, 6.203, -9.265], [-1.55, 3.065, -9.256], [-1.552, 6.121, -9.266], [1.554, 9.271, -9.238], [-1.556, 9.209, -9.238], [0.001, 6.159, -8.219], [-0.001, 0.005, -8.219], [-0.001, 3.082, -8.205], [-0.001, 9.24, -8.195], [3.078, 6.161, -8.155], [-3.078, 6.161, -8.135], [-3.073, 3.087, -8.123], [3.072, 3.078, -8.124], [0.006, 4.624, -7.108], [-0.007, 1.539, -7.108], [-0.003, 7.694, -7.107], [0.002, 10.784, -7.106], [3.079, 7.695, -7.067], [3.077, 4.628, -7.067], [-3.076, 4.626, -7.056], [-3.081, 7.697, -7.056], [1.53, 7.692, -5.992], [-1.53, 10.783, -5.992], [1.531, 4.62, -5.989], [-1.532, 1.541, -5.989], [1.525, 1.536, -5.988], [-1.525, 4.625, -5.988], [-1.531, 7.699, -5.987], [1.531, 10.776, -5.987], [-1.535, 3.082, -4.903], [-1.535, 6.161, -4.899], [-4.623, 6.156, -4.9], [1.535, 3.078, -4.904], [1.536, 6.157, -4.901], [1.535, 9.234, -4.904], [-1.536, 9.241, -4.904], [4.621, 6.161, -4.901], [0.0, 0.0, -3.81], [0.0, 3.079, -3.81], [-3.079, 3.079, -3.81], [-3.079, 6.157, -3.81], [3.079, 3.079, -3.81], [3.079, 6.157, -3.81], [0.0, 6.157, -3.81], [0.0, 9.236, -3.81], [0.0, 1.539, -2.721], [0.0, 4.618, -2.721], [-3.079, 4.618, -2.721], [-3.079, 7.696, -2.721], [3.079, 4.618, -2.721], [3.079, 7.696, -2.721], [0.0, 7.696, -2.721], [0.0, 10.775, -2.721], [1.539, 10.775, -1.633], [1.539, 1.539, -1.633], [4.618, 7.696, -1.633], [-1.539, 4.618, -1.633], [-1.539, 7.696, -1.633], [4.618, 4.618, -1.633], [1.539, 4.618, -1.633], [1.539, 7.696, -1.633], [-4.618, 6.157, -0.544], [1.539, 3.079, -0.544], [-1.539, 3.079, -0.544], [-1.539, 6.157, -0.544], [-1.539, 9.236, -0.544], [4.618, 6.157, -0.544], [1.539, 6.157, -0.544], [1.539, 9.236, -0.544], [-3.079, 3.079, 0.544], [-3.079, 6.157, 0.544], [0.0, 0.0, 0.544], [0.0, 3.079, 0.544], [0.0, 6.157, 0.544], [0.0, 9.236, 0.544], [3.079, 3.079, 0.544], [3.079, 6.157, 0.544], [-3.079, 4.618, 1.633], [-3.079, 7.696, 1.633], [0.0, 1.539, 1.633], [0.0, 4.618, 1.633], [0.0, 7.696, 1.633], [0.0, 10.775, 1.633], [3.079, 4.618, 1.633], [3.079, 7.696, 1.633], [4.618, 7.696, 2.721], [-1.539, 4.618, 2.721], [-4.618, 4.618, 2.721], [1.539, 1.539, 2.721], [1.539, 4.618, 2.721], [1.539, 7.696, 2.721], [-1.539, 7.696, 2.721], [4.618, 4.618, 2.721], [-1.539, 3.079, 3.81], [-1.539, 6.157, 3.81], [-4.618, 6.157, 3.81], [1.539, 3.079, 3.81], [1.539, 6.157, 3.81], [1.539, 9.236, 3.81], [-1.539, 9.236, 3.81], [4.618, 6.157, 3.81], [0.001, -0.008, 4.898], [0.0, 3.083, 4.898], [-3.079, 3.084, 4.895], [-3.078, 6.148, 4.895], [3.078, 3.086, 4.897], [3.08, 6.145, 4.897], [0.003, 6.149, 4.9], [-0.003, 9.24, 4.9], [3.08, 7.692, 5.968], [-3.08, 7.696, 5.968], [0.001, 1.537, 5.976], [0.001, 7.694, 5.985], [-3.078, 4.616, 6.005], [-0.008, 10.772, 6.011], [0.009, 4.616, 6.012], [3.079, 4.616, 6.016], [-1.545, 1.543, 7.048], [-4.611, 7.684, 7.049], [1.553, 7.68, 7.053], [-1.552, 7.704, 7.053], [-1.534, 4.626, 7.1], [1.536, 10.759, 7.1], [4.613, 4.63, 7.124], [1.546, 4.598, 7.125], [-1.502, 3.084, 8.145], [-4.654, 6.143, 8.146], [-1.58, 6.176, 8.169], [1.58, 9.209, 8.17], [-1.519, 9.239, 8.179], [4.583, 6.189, 8.189], [1.576, 3.039, 8.192], [1.519, 6.145, 8.18], [0.033, 8.874, 9.2], [-0.034, 6.51, 9.202], [0.023, 2.728, 9.218], [-0.023, 0.341, 9.22], [3.156, 9.002, 9.219], [-3.155, 6.373, 9.223], [-3.025, 8.962, 9.274], [3.025, 6.419, 9.273], [-3.085, 4.616, 11.182], [3.074, 4.618, 11.254], [0.577, 9.55, 11.452], [-0.57, 5.842, 11.456], [0.61, 3.39, 11.469], [5.546, 5.844, 11.472], [-4.334, 7.087, 11.475], [-1.828, 2.154, 11.477], [-1.851, 8.321, 11.527], [1.855, 7.08, 11.527], [-2.441, 6.454, 13.474], [2.444, 8.946, 13.479], [1.29, 5.193, 13.485], [-1.282, 10.204, 13.486], [0.001, 1.544, 13.552], [-4.928, 5.24, 13.484], [-1.221, 4.002, 13.483], [2.474, 2.742, 13.572], [3.692, 6.496, 13.572], [0.004, 7.698, 13.571], [-1.845, 2.169, 15.679], [3.078, 4.626, 15.679], [-4.311, 7.08, 15.679], [0.614, 9.563, 15.66], [-0.617, 5.847, 15.661], [1.846, 7.086, 15.687], [0.612, 3.393, 15.674], [5.546, 5.854, 15.676], [-1.848, 8.32, 15.686], [-3.077, 4.623, 15.65], [-4.922, 5.229, 17.784], [-0.001, 7.711, 17.788], [-1.226, 4.014, 17.787], [3.697, 6.474, 17.793], [2.456, 2.778, 17.797], [2.47, 8.936, 17.854], [1.232, 5.245, 17.858], [0.004, 1.542, 17.861], [-1.232, 10.166, 17.86], [-2.462, 6.472, 17.858], [-3.045, 4.621, 19.974], [1.857, 7.114, 19.961], [0.618, 3.396, 19.974], [5.538, 5.832, 19.959], [-1.878, 8.323, 19.978], [0.618, 9.55, 19.978], [-0.615, 5.888, 19.977], [-1.826, 2.15, 19.963], [3.062, 4.639, 19.965], [-4.307, 7.058, 19.975]]}, "structure_relaxed_in_r2scan": {"lattice_angstrom": [[6.157, 6.157, 0.0], [-6.157, 6.157, 0.0], [-2.472, 3.386, 36.833]], "species": ["Nb", "Nb", "Nb", "Nb", "Nb", "Ga", "Ga", "Ga", "Ga", "Ga", "Ga", "Ga", "Ga", "Ga", "Ga", "Ga", "Ga", "Ga", "Si", "Si", "Si", "Si", "Si", "Si", "Si", "Si", "C", "C", "C", "C", "C", "C", "C", "C", "Si", "Si", "Si", "Si", "Si", "Si", "Si", "Si", "C", "C", "C", "C", "C", "C", "C", "C", "Si", "Si", "Si", "Si", "Si", "Si", "Si", "Si", "C", "C", "C", "C", "C", "C", "C", "C", "Si", "Si", "Si", "Si", "Si", "Si", "Si", "Si", "C", "C", "C", "C", "C", "C", "C", "C", "Si", "Si", "Si", "Si", "Si", "Si", "Si", "Si", "C", "C", "C", "C", "C", "C", "C", "C", "Si", "Si", "Si", "Si", "Si", "Si", "Si", "Si", "C", "C", "C", "C", "C", "C", "C", "C", "Si", "Si", "Si", "Si", "Si", "Si", "Si", "Si", "C", "C", "C", "C", "C", "C", "C", "C", "Si", "Si", "Si", "Si", "Si", "Si", "Si", "Si", "C", "C", "C", "C", "C", "C", "C", "C", "Si", "Si", "Si", "Si", "Si", "Si", "Si", "Si", "C", "C", "C", "C", "C", "C", "C", "C", "Si", "Si", "Si", "Si", "Si", "Si", "Si", "Si", "Ga", "Ga", "Ga", "Ga", "Ga", "Ga", "Ga", "Ga", "Ga", "Ga", "Nb", "Nb", "Nb", "Nb", "Nb", "Ga", "Ga", "Ga", "Ga", "Ga", "Ga", "Ga", "Ga", "Ga", "Ga", "Ga", "Ga", "Ga", "Ga", "Ga", "Nb", "Nb", "Nb", "Nb", "Nb", "Ga", "Ga", "Ga", "Ga", "Ga", "Ga", "Ga", "Ga", "Ga", "Ga", "Ga", "Ga", "Ga", "Ga", "Ga"], "cartesian_positions_angstrom": [[-3.683, 4.179, -14.717], [-2.47, 8.137, -14.717], [5.06, 5.556, -14.703], [1.106, 6.759, -14.699], [0.002, 3.081, -14.64], [-4.794, 6.705, -14.492], [2.497, 4.439, -14.419], [-1.358, 5.611, -14.488], [3.667, 7.878, -14.417], [0.003, 9.237, -14.478], [-1.858, 3.855, -12.659], [1.864, 2.303, -12.662], [1.691, 8.32, -12.6], [-1.684, 10.154, -12.6], [0.683, 4.952, -12.508], [-0.675, 1.207, -12.506], [0.933, 11.028, -12.539], [-0.923, 7.446, -12.538], [4.349, 7.659, -10.314], [1.81, 4.654, -10.314], [-1.911, 4.568, -10.306], [-4.244, 7.743, -10.307], [-4.337, 4.668, -10.278], [-1.818, 7.645, -10.278], [1.943, 7.768, -10.292], [4.214, 4.549, -10.294], [4.615, 6.111, -9.273], [1.543, 6.204, -9.275], [1.548, 3.1, -9.245], [-4.608, 6.207, -9.256], [-1.547, 3.055, -9.243], [-1.549, 6.106, -9.257], [1.558, 9.271, -9.227], [-1.559, 9.202, -9.229], [0.002, 6.154, -8.212], [-0.001, 0.004, -8.21], [0.001, 3.081, -8.202], [-0.001, 9.233, -8.194], [3.079, 6.157, -8.148], [-3.078, 6.158, -8.131], [-3.072, 3.084, -8.119], [3.072, 3.074, -8.12], [0.011, 4.621, -7.095], [-0.015, 1.54, -7.097], [-0.001, 7.688, -7.098], [0.006, 10.78, -7.101], [3.079, 7.693, -7.058], [3.081, 4.621, -7.057], [-3.079, 4.623, -7.047], [-3.079, 7.692, -7.046], [1.529, 7.689, -5.988], [-1.524, 10.78, -5.99], [1.535, 4.612, -5.986], [-1.535, 1.542, -5.984], [1.523, 1.53, -5.991], [-1.526, 4.627, -5.989], [-1.527, 7.699, -5.987], [1.528, 10.774, -5.985], [-1.535, 3.086, -4.898], [-1.533, 6.162, -4.894], [-4.624, 6.155, -4.894], [1.535, 3.07, -4.898], [1.534, 6.151, -4.896], [1.535, 9.233, -4.898], [-1.536, 9.239, -4.898], [4.623, 6.159, -4.896], [0.0, 0.0, -3.81], [0.0, 3.079, -3.81], [-3.079, 3.079, -3.81], [-3.079, 6.157, -3.81], [3.079, 3.079, -3.81], [3.079, 6.157, -3.81], [0.0, 6.157, -3.81], [0.0, 9.236, -3.81], [0.0, 1.539, -2.721], [0.0, 4.618, -2.721], [-3.079, 4.618, -2.721], [-3.079, 7.696, -2.721], [3.079, 4.618, -2.721], [3.079, 7.696, -2.721], [0.0, 7.696, -2.721], [0.0, 10.775, -2.721], [1.539, 10.775, -1.633], [1.539, 1.539, -1.633], [4.618, 7.696, -1.633], [-1.539, 4.618, -1.633], [-1.539, 7.696, -1.633], [4.618, 4.618, -1.633], [1.539, 4.618, -1.633], [1.539, 7.696, -1.633], [-4.618, 6.157, -0.544], [1.539, 3.079, -0.544], [-1.539, 3.079, -0.544], [-1.539, 6.157, -0.544], [-1.539, 9.236, -0.544], [4.618, 6.157, -0.544], [1.539, 6.157, -0.544], [1.539, 9.236, -0.544], [-3.079, 3.079, 0.544], [-3.079, 6.157, 0.544], [0.0, 0.0, 0.544], [0.0, 3.079, 0.544], [0.0, 6.157, 0.544], [0.0, 9.236, 0.544], [3.079, 3.079, 0.544], [3.079, 6.157, 0.544], [-3.079, 4.618, 1.633], [-3.079, 7.696, 1.633], [0.0, 1.539, 1.633], [0.0, 4.618, 1.633], [0.0, 7.696, 1.633], [0.0, 10.775, 1.633], [3.079, 4.618, 1.633], [3.079, 7.696, 1.633], [4.618, 7.696, 2.721], [-1.539, 4.618, 2.721], [-4.618, 4.618, 2.721], [1.539, 1.539, 2.721], [1.539, 4.618, 2.721], [1.539, 7.696, 2.721], [-1.539, 7.696, 2.721], [4.618, 4.618, 2.721], [-1.539, 3.079, 3.81], [-1.539, 6.157, 3.81], [-4.618, 6.157, 3.81], [1.539, 3.079, 3.81], [1.539, 6.157, 3.81], [1.539, 9.236, 3.81], [-1.539, 9.236, 3.81], [4.618, 6.157, 3.81], [0.001, -0.011, 4.899], [-0.001, 3.089, 4.899], [-3.08, 3.085, 4.891], [-3.077, 6.151, 4.891], [3.077, 3.09, 4.894], [3.08, 6.146, 4.894], [0.005, 6.147, 4.901], [-0.005, 9.247, 4.901], [3.08, 7.694, 5.958], [-3.081, 7.699, 5.958], [-0.0, 1.539, 5.976], [0.001, 7.697, 5.985], [-3.077, 4.618, 5.991], [-0.01, 10.774, 6.01], [0.01, 4.619, 6.009], [3.078, 4.618, 6.007], [-1.553, 1.563, 7.048], [-4.605, 7.673, 7.048], [1.56, 7.67, 7.054], [-1.56, 7.723, 7.053], [-1.537, 4.646, 7.084], [1.539, 10.747, 7.083], [4.609, 4.648, 7.112], [1.548, 4.588, 7.113], [-1.489, 3.115, 8.137], [-4.669, 6.12, 8.136], [-1.62, 6.195, 8.158], [1.62, 9.198, 8.16], [-1.51, 9.265, 8.173], [4.539, 6.21, 8.182], [1.619, 3.026, 8.183], [1.511, 6.128, 8.174], [0.063, 8.891, 9.192], [-0.063, 6.502, 9.192], [0.051, 2.736, 9.195], [-0.052, 0.344, 9.196], [3.189, 9.155, 9.245], [-3.189, 6.239, 9.244], [-2.998, 9.122, 9.308], [2.999, 6.27, 9.308], [-3.083, 4.618, 11.225], [3.078, 4.617, 11.282], [0.547, 9.615, 11.434], [-0.555, 5.78, 11.433], [0.609, 3.344, 11.463], [5.539, 5.896, 11.463], [-4.299, 7.108, 11.47], [-1.869, 2.126, 11.468], [-1.899, 8.316, 11.511], [1.892, 7.075, 11.513], [-2.429, 6.453, 13.456], [2.419, 8.94, 13.456], [1.231, 5.184, 13.471], [-1.24, 10.212, 13.471], [-0.003, 1.542, 13.583], [-4.918, 5.263, 13.518], [-1.248, 3.975, 13.516], [2.478, 2.756, 13.596], [3.672, 6.481, 13.61], [-0.004, 7.697, 13.564], [-1.842, 2.16, 15.725], [3.077, 4.619, 15.725], [-4.324, 7.082, 15.724], [0.61, 9.54, 15.704], [-0.621, 5.854, 15.705], [1.841, 7.078, 15.727], [0.611, 3.39, 15.726], [5.54, 5.852, 15.728], [-1.848, 8.312, 15.726], [-3.085, 4.623, 15.708], [-4.927, 5.231, 17.818], [-0.002, 7.692, 17.81], [-1.249, 4.011, 17.815], [3.685, 6.459, 17.82], [2.469, 2.78, 17.82], [2.456, 8.927, 17.935], [1.221, 5.233, 17.945], [-0.003, 1.542, 17.941], [-1.228, 10.158, 17.946], [-2.469, 6.471, 17.938], [-3.07, 4.619, 20.041], [1.839, 7.11, 20.032], [0.61, 3.39, 20.027], [5.545, 5.821, 20.031], [-1.872, 8.317, 20.043], [0.613, 9.542, 20.054], [-0.628, 5.878, 20.05], [-1.832, 2.148, 20.029], [3.055, 4.631, 20.034], [-4.31, 7.057, 20.048]]}}], "notes_on_the_results": {"notes": ["the search could add or remove atoms at the chemical potentials given, as if from a reservoir, and the interface energy includes what that gained; had the two crystals been their only source, with pure elements left over, the same cells would give 2.66 J/m², or less if those elements reacted in turn"]}, "run_times": ["structure search with the learned potential PET-MAD (220 atoms): 914 s on 16 vCPUs (AMD EPYC).", "r²SCAN relaxation in our DFT code (220 atoms): 836 s on 16 vCPUs (Intel Xeon).", "r²SCAN single point in our DFT code (220 atoms): 1,143 s on 16 vCPUs (Intel Xeon)."]}